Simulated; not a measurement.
{"material": "amorphous B₆₄Al₃₆ oxide", "family": "silicate glasses and oxynitrides", "design": {"base": "Al", "second": "B", "second_percent": 64, "third": null, "third_percent": 0, "fourth": null, "fourth_percent": 0, "nitrogen": 0}, "nominal_atomic_percent": {"Al": 14.4, "B": 25.6, "O": 60.0}, "method": "The learned potential PET-MAD-S 1.6 cooled 6 melts of about 100 atoms (starting temperature 3100 to 3600 K) at 87 to 98 K/ps, with its pressure corrected to DFT's, to 45% of their starting temperature, and then to 300 K in a few ps. r²SCAN+rVV10 then relaxed each glass's atoms and volume at 0 K. Springs kept the hot anions from pairing. So fast a quench leaves more disorder than a real glass has, and the composition may really crystallise or unmix. VASP then calculated the cells in r²SCAN+rVV10 at one k-point, without spin. A cell counts as relaxed if no force is over 0.15 eV/Å. A learned potential proposes how the ions follow a strain or a field, and directions in which it slides are pinned. That can leave one cell's modulus a fifth too high. The moduli are Voigt's averages, an upper bound. Neighbours are counted within 1.32 times the cation's usual distance to its three nearest anions, and their means are over the cations. The mean bond length averages each kind of bond's median. The formation energy is from the elements' crystals and molecules, whose runs had their own cutoff and k-meshes, with no correction. The electrons' responses are plain r²SCAN's. The spectrum is of independent electrons on a finer mesh, with the empty bands raised by HSE06's shift. Tauc's line is fitted where α is 30,000 to 200,000 per cm, and no gap is given where it ends well below the cells' lowest transitions. The index is at 633 nm, from ε∞ in a finite field, with that spectrum's dispersion.", "check_against_measurements": {"summary": "Against measurements on dense films and bulk glasses of oxides and oxynitrides, this method's mean error, and its root-mean-square error in a change, were: density 1% low and 5% (45 cases); Young's modulus 18% low and 21% (29 cases); index 1% high and 3% (34 cases); dielectric constant κ 3% low and 37% (76 cases); Tauc gap 13% low and 23% (31 cases, and 1 with no value). Over amorphous materials of all sorts, they were 1% high and 2% for 50 bond lengths, and 1% high and 13% for 53 coordination numbers. No formation energy or thermal conductivity was compared.", "properties": {"density": {"bar": "met", "least_change_taken_as_resolved": "12%"}, "Young's modulus": {"bar": "missed, with an error in a change of 21% (23% among films), against a bar of 11% and 64% for predicting no change", "least_change_taken_as_resolved": "26%"}, "refractive index": {"bar": "missed, with an error in a change of 4.1% among films, against a bar of 3.5% and 19% for predicting no change", "least_change_taken_as_resolved": "7%"}, "dielectric constant κ": {"bar": "missed, with an error in a change of 37% (45% among films), against a bar of 15% and 90% for predicting no change", "least_change_taken_as_resolved": "57%"}, "Tauc gap": {"bar": "missed, with an error in a change of 23%, against a bar of 9% and 39% for predicting no change", "least_change_taken_as_resolved": "26%"}, "mean bond length": {"bar": "missed, with an error in a change of 2.7% among films, against a bar of 2% and 22% for predicting no change", "least_change_taken_as_resolved": "4%"}, "mean coordination number": {"bar": "missed, with an error in a change of 13% (15% among films), against a bar of 10% and 69% for predicting no change", "least_change_taken_as_resolved": "17%"}}}, "density_g_per_cm3": {"mean": 2.265, "standard_error": 0.031, "cells": 6}, "youngs_modulus_gpa": {"mean": 58.373, "standard_error": 2.932, "cells": 6}, "refractive_index": {"mean": 1.531, "standard_error": 0.007, "cells": 4}, "static_dielectric_constant": {"mean": 4.826, "standard_error": 0.137, "cells": 4}, "tauc_gap_ev": {"mean": 6.841, "standard_error": 0.061, "cells": 4}, "mean_coordination": {"mean": 3.567, "standard_error": 0.019, "cells": 6}, "mean_bond_length_angstrom": {"mean": 1.568, "standard_error": 0.005, "cells": 6}, "formation_energy_ev_per_atom": {"mean": -2.737, "standard_error": 0.008, "cells": 6}, "reuss_lower_bound_on_youngs_modulus_gpa": 48.719, "neighbours": {"Al": {"O": {"number": 4.488, "median_distance_angstrom": 1.808}}, "B": {"O": {"number": 3.052, "median_distance_angstrom": 1.371}}, "O": {"Al": {"number": 1.072, "median_distance_angstrom": 1.808}, "B": {"number": 1.306, "median_distance_angstrom": 1.371}}}, "spectrum": {"note": "Near and below the gap it includes the defect states that so fast a quench leaves.", "photon_energy_ev": [5.8, 6.3, 6.8, 7.3, 7.8, 8.3, 8.8, 9.3, 9.8], "epsilon_2": [0.0, 0.005, 0.026, 0.094, 0.208, 0.355, 0.669, 1.183, 1.692]}, "notes_on_the_results": {"remarks": ["HSE06's highest filled and lowest empty levels at Γ, which may be a defect's, lie 6.04, 6.32, 6.05, 6.52 eV apart in the cells. It puts the six levels on each side of the gap 1.15 eV further apart, on average, than r²SCAN does.", "Tauc's line is fitted to the cells' mean r²SCAN spectrum of independent electrons, raised by that much, where α is 30,000 to 200,000 cm⁻¹. α first reaches 10,000 cm⁻¹ at 6.95 eV and 100,000 cm⁻¹ at 8.45 eV.", "The cells' own indices are 1.513, 1.529, 1.535, 1.545, and those cells' mean density is 2.251 g/cm³."]}, "run_times": ["melt and quench on the learned potential PET-MAD-S 1.6 (with VASP's single points, to correct its pressure), 6 runs (100 atoms): 6,801 to 6,987 s each on 4 vCPUs (AMD EPYC).", "r²SCAN+rVV10 relaxation in VASP, 6 runs (100 atoms): 223 to 419 s each on 16 vCPUs (AMD EPYC, Intel Xeon).", "r²SCAN response to a field in VASP, 4 runs (100 atoms): 695 to 1,258 s each on 16 vCPUs (AMD EPYC, Intel Xeon).", "r²SCAN response to a field in VASP (again, by damped steps, as the Born charges had missed their sum rule) (100 atoms): 1,668 s on 16 vCPUs (AMD EPYC).", "r²SCAN+rVV10 force constants in VASP, 4 runs (100 atoms): 382 to 634 s each on 16 vCPUs (AMD EPYC, Intel Xeon).", "r²SCAN+rVV10 elastic constants in VASP, 6 runs (100 atoms): 567 to 1,588 s each on 16 vCPUs (AMD EPYC, Intel Xeon).", "HSE06 levels in VASP, 4 runs (100 atoms): 111 to 132 s each on 16 vCPUs (AMD EPYC, Intel Xeon).", "r²SCAN optical spectrum in VASP, 4 runs (100 atoms): 345 to 564 s each on 16 vCPUs (AMD EPYC)."]}